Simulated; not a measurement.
{"formula": "BeSiP2", "space_group": "I-42d", "property": "shifts of the vibrations at Γ with pressure", "method": {"name": "harmonic modes at Γ, from force constants by perturbation theory in r²SCAN, in cells with 2% less and more volume, with the shape and atoms relaxed", "program": "The DFT code, with our own scripts for the modes and their slopes", "known_error": "In our tests on 14 insulators without moments, half of 62 measured slopes, all under 10 cm⁻¹ per GPa, were met within 0.4, and nine in ten within 1.1."}, "notes": ["A Grüneisen parameter is −d ln ν/d ln V, and a slope is that times the frequency over the bulk modulus, both at zero pressure and 0 K.", "Polar modes are taken at their transverse frequencies.", "In our tests, two codes' Grüneisen parameters differed by up to 0.15 for lines above 170 cm⁻¹, and mostly by up to 0.4 for those from 90 to 150, and none under 90 was compared.", "The remaining notes are on the crystal's structure and ground state.", "The gap in r²SCAN is typically 20 to 30% too narrow, by our tests."], "values": {"highest_mode_slope_cm-1_per_GPa": 8.4, "highest_mode_gruneisen_parameter": 1.4, "least_gruneisen_parameter_of_modes_from_50_cm-1": -0.69, "modes": [{"frequency_cm-1": 198, "symmetry": "E", "allowed_in": "Raman and infrared", "gruneisen_parameter": -0.69, "slope_cm-1_per_GPa": -1.4, "kinetic_energy_and_motion": "P 62%, Si 29%"}, {"frequency_cm-1": 255, "symmetry": "E", "allowed_in": "Raman and infrared", "gruneisen_parameter": -0.03, "slope_cm-1_per_GPa": -0.1, "kinetic_energy_and_motion": "P 74%, Si 19%"}, {"frequency_cm-1": 255, "symmetry": "B2", "allowed_in": "Raman and infrared", "gruneisen_parameter": -0.05, "slope_cm-1_per_GPa": -0.1, "kinetic_energy_and_motion": "P 58%, Si 26%, Be 15%"}, {"frequency_cm-1": 259, "symmetry": "B1", "allowed_in": "Raman", "gruneisen_parameter": -0.04, "slope_cm-1_per_GPa": -0.1, "kinetic_energy_and_motion": "P 53%, Si 35%"}, {"frequency_cm-1": 336, "symmetry": "A2", "allowed_in": "neither Raman nor infrared", "gruneisen_parameter": 1.05, "slope_cm-1_per_GPa": 3.6, "kinetic_energy_and_motion": "P 100%"}, {"frequency_cm-1": 347, "symmetry": "A1", "allowed_in": "Raman", "gruneisen_parameter": 1.07, "slope_cm-1_per_GPa": 3.7, "kinetic_energy_and_motion": "P 100%"}, {"frequency_cm-1": 400, "symmetry": "A2", "allowed_in": "neither Raman nor infrared", "gruneisen_parameter": 0.99, "slope_cm-1_per_GPa": 4.0, "kinetic_energy_and_motion": "P 100%; stretches Si–P"}, {"frequency_cm-1": 466, "symmetry": "E", "allowed_in": "Raman and infrared", "gruneisen_parameter": 1.02, "slope_cm-1_per_GPa": 4.8, "kinetic_energy_and_motion": "Si 65%, P 25%; stretches Si–P"}, {"frequency_cm-1": 479, "symmetry": "B1", "allowed_in": "Raman", "gruneisen_parameter": 1.23, "slope_cm-1_per_GPa": 5.9, "kinetic_energy_and_motion": "Si 57%, P 42%; stretches Si–P"}, {"frequency_cm-1": 486, "symmetry": "E", "allowed_in": "Raman and infrared", "gruneisen_parameter": 1.28, "slope_cm-1_per_GPa": 6.3, "kinetic_energy_and_motion": "Si 50%, P 37%; stretches Si–P"}, {"frequency_cm-1": 490, "symmetry": "B2", "allowed_in": "Raman and infrared", "gruneisen_parameter": 1.24, "slope_cm-1_per_GPa": 6.1, "kinetic_energy_and_motion": "P 55%, Si 42%; stretches Si–P"}, {"frequency_cm-1": 539, "symmetry": "E", "allowed_in": "Raman and infrared", "gruneisen_parameter": 1.78, "slope_cm-1_per_GPa": 9.6, "kinetic_energy_and_motion": "Be 79%, P 16%; stretches Be–P"}, {"frequency_cm-1": 581, "symmetry": "E", "allowed_in": "Raman and infrared", "gruneisen_parameter": 1.5, "slope_cm-1_per_GPa": 8.7, "kinetic_energy_and_motion": "Be 73%, P 23%; stretches Be–P"}, {"frequency_cm-1": 593, "symmetry": "B2", "allowed_in": "Raman and infrared", "gruneisen_parameter": 1.55, "slope_cm-1_per_GPa": 9.2, "kinetic_energy_and_motion": "Be 72%, P 24%; stretches Be–P"}, {"frequency_cm-1": 595, "symmetry": "B1", "allowed_in": "Raman", "gruneisen_parameter": 1.4, "slope_cm-1_per_GPa": 8.4, "kinetic_energy_and_motion": "Be 87%; stretches Be–P"}], "bulk_modulus_GPa": 100, "percent_change_of_axes_for_1_percent_of_volume": {"a": 0.34, "c": 0.31}}, "structure": {"cell": {"a": 5.117, "c": 10.201}, "sites": [["Be", "4a", 0, 0, 0], ["Si", "4b", 0, 0, 0.5], ["P", "8d", 0.2367, 0.25, 0.125]], "relaxed_in": "r²SCAN", "starting_structure": "a calculated one from the Alexandria database"}, "ground_state": {"method": "r²SCAN", "program": "dft", "energy_above_hull_meV_per_atom": 0, "magnetic_order": "none"}, "notes_on_the_results": {"notes": ["A separate calculation of its harmonic spectrum, by frozen waves, found no imaginary mode at its own wavevectors."]}, "run_times": {"this_property": ["r²SCAN relaxation in a fixed cell, 5 runs (8 atoms, 288 k-points): from 9 s (1 step) to 49 s (3 steps) on 4 vCPUs, summing to 91 s.", "r²SCAN DFPT Γ-point phonons with their ground state, 3 runs (8 atoms, 200 k-points): 11 to 13 s each on 16 vCPUs (AMD EPYC), summing to 36 s.", "Together these used 16 vCPU-minutes."]}}